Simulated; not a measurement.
{"formula": "Pd3S2", "space_group": "R32", "property": "electric field gradients and quadrupole couplings", "method": {"name": "r²SCAN", "program": "dft", "known_error": "In our tests on 74 crystals, 83 quadrupole couplings of various elements lay typically 10% from the measured ones, and within 25% four times in five, though small ones can be far off."}, "notes": ["The gradients are for atoms at rest. Vzz is the tensor's principal value of largest size. A coupling is the size of eQVzz/h, for the isotope's tabulated quadrupole moment Q (Stone, IAEA, INDC(NDS)-0833, 2021)."], "structure": {"cell": {"a": 6.17, "c": 7.815}, "sites": [["Pd", "9d", 0.7422, 0, 0], ["S", "6c", 0, 0, 0.2409]], "relaxed_in": "r²SCAN", "starting_structure": "a calculated one from the Alexandria database"}, "values": {"sites": {"Pd": {"Vzz_1e21_V_per_m2": null}, "S": {"Vzz_1e21_V_per_m2": 1.46, "asymmetry": 0.0, "Vzz_axis": "along c", "isotope": "33S", "quadrupole_coupling_size_MHz": 2.45, "highest_NQR_line_MHz": 1.22}}}, "ground_state": {"method": "r²SCAN", "program": "dft", "energy_above_hull_meV_per_atom": 114, "magnetic_order": "none"}, "notes_on_the_results": {"notes": ["In 10²¹ V/m², Vzz comes out as +3.31 (asymmetry 0.59) at Pd. That isn't given as a value, since it's what is left of large parts that cancel, on which our codes have disagreed.", "By Löwdin's projections, S's p orbital along the axis of Vzz holds 1.47 electrons, and the two across it 1.50 each on average. These counts move charge from anions to cations, so they compare only between sites with like neighbours, and to about 0.03 electron. In our tests an imbalance of under 0.2 electron followed the gradient poorly."]}, "run_times": {"this_property": ["r²SCAN single point with electric field gradients (5 atoms, 4,394 k-points): 14 s on 16 vCPUs (AMD EPYC).", "r²SCAN single point with electric field gradients (5 atoms, 2,592 k-points): 32 s on 4 vCPUs (AMD EPYC).", "r²SCAN single point (5 atoms, 1,024 k-points): 24 s on 4 vCPUs (AMD EPYC).", "Together these used 7.5 vCPU-minutes."]}}